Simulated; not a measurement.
{"material": "LiC6", "structure_type": "space group P6/mmm", "space_group": "P6/mmm (191)", "method": "Plane-wave PAW DFT, on a perfect, fully ordered crystal. r²SCAN, PBEsol and RPBE each relaxed it at 0 K within its space group, and searched its primitive cell for a lower electronic or magnetic state. Each keeps its own lattice. The main method is r²SCAN, whose lattice and moments any further method takes, with no such search. Spin–orbit coupling is left out unless it's named. Each film or square line is a flawless single crystal at 295 K, with the bulk's bands, and with walls that are assumed to scatter every electron diffusely. Grain boundaries, liners, surface states and confinement are left out, so the narrowest widths only show that model's limit. It's solved in the relaxation-time approximation, in which each state takes the transport time of the nearest patch of the Fermi surface in the bulk's full Boltzmann solution for scattering by phonons. A mean is over 192 evenly spread orientations, as for long grains in series.", "lab_check": "This model passed its lab check on elemental metals' films. With diffuse faces the main method differed from 16 measured rises in resistivity of thin single-crystal films, of 6 elemental metals and nearly all from one laboratory, by 39% on average (12 too low), where our limit for passing is 50%, and gave about half of the one magnet's. It differed from 12 less certain values by a factor of 1.5 on average. An earlier study of this model missed a stricter limit on more films. Lines are unchecked. No compound has a firm check.", "conventional_cell_by_method": {"r²SCAN": {"a_A": 4.3052, "c_A": 3.6817}, "PBEsol": {"a_A": 4.3095, "c_A": 3.6602}, "RPBE": {"a_A": 4.3426, "c_A": 3.8658}}, "primitive_cell_in_r²SCAN": {"vectors_A": [[4.3052, 0.0, 0.0], [-2.1526, 3.7285, 0.0], [0.0, 0.0, 3.6817]], "fractional_sites": [["Li", 0.0, 0.0, 0.0], ["C", 0.3336, 0.0, 0.5], ["C", 0.0, 0.3336, 0.5], ["C", 0.6664, 0.6664, 0.5], ["C", 0.6664, 0.0, 0.5], ["C", 0.0, 0.6664, 0.5], ["C", 0.3336, 0.3336, 0.5]]}, "largest_difference_from_a_fuller_solution_on_the_Cartesian_axes_at_5_to_20_nm_percent": {"r²SCAN": 9.1, "PBEsol": 11.0, "RPBE": 5.6}, "widths_nm": [2, 3, 4, 5, 7, 10, 15, 20, 30, 50], "mean_resistivity_uohm_cm": {"r²SCAN": {"bulk": 6.44, "film": [49.7, 37.4, 30.9, 26.7, 21.7, 17.7, 14.3, 12.5, 10.6, 8.92], "line": [122.0, 84.1, 65.3, 53.9, 40.8, 30.8, 22.8, 18.8, 14.7, 11.3]}, "PBEsol": {"bulk": 6.67, "film": [48.1, 36.4, 30.1, 26.1, 21.3, 17.4, 14.2, 12.4, 10.6, 9.01], "line": [115.0, 80.1, 62.3, 51.5, 39.1, 29.7, 22.2, 18.4, 14.5, 11.3]}, "RPBE": {"bulk": 11.3, "film": [72.1, 54.8, 45.6, 39.7, 32.7, 27.0, 22.2, 19.6, 16.9, 14.6], "line": [166.0, 116.0, 90.8, 75.5, 57.7, 44.2, 33.5, 28.0, 22.4, 17.8]}}, "least_and_most_of_the_orientations_tried_in_r²SCAN_uohm_cm": {"film": {"5 nm": [7.11, 66.6], "10 nm": [4.8, 43.4], "20 nm": [3.51, 30.7]}, "line": {"5 nm": [15.6, 138.0], "10 nm": [9.09, 79.2], "20 nm": [5.74, 48.2]}}, "by_top_face_in_r²SCAN_uohm_cm": {"(0001), with the current along [11-20]": {"film": {"5 nm": 7.15, "10 nm": 4.8, "20 nm": 3.51}, "line": {"5 nm": 16.4, "10 nm": 9.48, "20 nm": 5.91}}, "(0001), with the current at right angles to [11-20]": {"film": {"5 nm": 7.15, "10 nm": 4.8, "20 nm": 3.51}, "line": {"5 nm": 15.6, "10 nm": 9.09, "20 nm": 5.74}}, "(10-10), with the current along [0001]": {"film": {"5 nm": 64.1, "10 nm": 43.3, "20 nm": 30.7}, "line": {"5 nm": 138.0, "10 nm": 79.2, "20 nm": 48.2}}, "(10-10), with the current at right angles to [0001]": {"film": {"5 nm": 9.52, "10 nm": 6.48, "20 nm": 4.63}, "line": {"5 nm": 16.4, "10 nm": 9.48, "20 nm": 5.91}}, "(11-20), with the current along [0001]": {"film": {"5 nm": 63.7, "10 nm": 43.0, "20 nm": 30.5}, "line": {"5 nm": 138.0, "10 nm": 79.2, "20 nm": 48.2}}, "(11-20), with the current at right angles to [0001]": {"film": {"5 nm": 8.17, "10 nm": 5.87, "20 nm": 4.39}, "line": {"5 nm": 15.6, "10 nm": 9.09, "20 nm": 5.74}}, "(10-11), with the current along [-12-10]": {"film": {"5 nm": 8.98, "10 nm": 5.91, "20 nm": 4.18}, "line": {"5 nm": 16.5, "10 nm": 9.51, "20 nm": 5.93}}, "(10-11), with the current at right angles to [-12-10]": {"film": {"5 nm": 32.5, "10 nm": 21.4, "20 nm": 15.1}, "line": {"5 nm": 72.5, "10 nm": 41.0, "20 nm": 24.9}}}, "mean_resistivity_of_a_10_nm_line": {"range_across_methods_as_percent_of_their_mean": 42.0, "over_copper's_in_the_same_functional": {"r²SCAN": 3.79, "PBEsol": 3.7, "RPBE": 5.09}}, "mean_resistivity_of_a_5_nm_line": {"range_across_methods_as_percent_of_their_mean": 40.0, "over_copper's_in_the_same_functional": {"r²SCAN": 3.72, "PBEsol": 3.59, "RPBE": 4.89}}, "run_times": ["r²SCAN relaxation of the crystal, with a search for lower electronic states, in the DFT code (7 atoms): 19 s on 32 vCPUs (AMD EPYC).", "PBEsol relaxation of the crystal, with a search for lower electronic states, in the DFT code (7 atoms): 43 s on 32 vCPUs (Intel Xeon).", "RPBE relaxation of the crystal, with a search for lower electronic states, in the DFT code (7 atoms): 19 s on 32 vCPUs (AMD EPYC).", "r²SCAN phonons and phonon-limited resistivity, in the DFT code (7 atoms): 58 s on one H100.", "PBEsol phonons and phonon-limited resistivity, in the DFT code (7 atoms): 37 s on one H100.", "RPBE phonons and phonon-limited resistivity, in the DFT code (7 atoms): 60 s on one H100."]}